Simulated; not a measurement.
{"material": "amorphous SiO₂/largely crystalline HfO₂ with an oxide layer of 75% Al and 25% Ba", "family": "dipole layers between amorphous silica and largely crystalline hafnia", "design": {"dopant": "Ba", "codopant": "Al", "share": 75}, "added_cations_1e14_per_cm2": {"Al": 5.44, "Ba": 1.81}, "method": "Learned potentials made this structure. NEP89 quenched the two films, and PET-MAD relaxed them, and then, with every mass set to 25 u, melted the middle of the stack at 5000 K, held it at 3200 K for 4.5 ps, cooled it to 1400 K in 9 ps and then to 100 K, and relaxed it. r²SCAN at 500 eV (PAW, Γ point, dipole correction) then relaxed it for up to 12 steps, towards 0.12 eV/Å. Atoms tagged 0 stayed where the potentials put them, and those tagged 2 moved as one body. The undoped stacks' and crystalline oxides' values were calculated beforehand in the DFT code, with the same PAW files. A threshold shift is the vacuum step of a blank, which is the same stack with a layer of HfO₂, less this stack's.", "check_against_measurements": "This method missed its check: for six elements, differences between mean shifts were 0.32 V off, where 0.25 was allowed and predicting no change gives 0.44. That supports a large change's direction, and not its size. The other quantities are unchecked. Measured with Al alone, in other stacks: +40 mV for each 10¹⁴/cm² (Suarez-Segovia et al., IEEE Electron Device Letters), and +0.12 V for 0.56 nm of its oxide (Zheng et al., IEEE Transactions on Electron Devices, 2022). No measured shift was compared for Ba.", "limits": "There is no silicon channel, gate metal or fixed charge, and the layer was put at the interface by hand. The potentials have no explicit long-range electrostatics. PET-MAD's energies favour large dipoles more than r²SCAN's do, so it probably exaggerates differences between layers. The slab's free faces can set its gap. The melt's height is fixed by an assumed volume for each oxide, which the added thickness mostly repeats.", "note": "This is one small glass. Its step scatters from glass to glass by 0.6 to 1.2 V, depending on the layer, so only the mean of many is a prediction. A state's shares are as the DFT code divides it among the atoms, and another division would give other shares.", "zero_of_the_shifts": "The blank only adds HfO₂ to HfO₂, which should shift nothing, yet its vacuum step lies 0.26 ± 0.05 V from that of the stack with no layer, for an unknown cause. So the zero of these shifts is unsure by about that much, and those from the blank were mostly more negative than the measured ones.", "threshold_shift_of_all_cells_V": {"mean": -0.43, "standard_error": 0.08, "cells": 127, "mean_from_the_stack_with_no_layer": -0.165}, "r2SCAN": {"vacuum_step_hafnia_less_silica_eV": -0.969, "slab_gap_eV": 4.273, "highest_filled_state_shares": {"O": 0.95, "Si": 0.0, "Hf": 0.05, "Ba": 0.0, "Al": 0.0}, "lowest_empty_state_shares": {"O": 0.5, "Si": 0.04, "Hf": 0.38, "Ba": 0.05, "Al": 0.03}, "threshold_shift_V": 0.235, "largest_force_left_eV_per_angstrom": 0.032, "dopants": {"Al": {"effective_coordination_number": 4.07, "oxygen_bond_angstrom": 1.779, "share_of_its_oxygens_on_Si": 0.48, "share_of_its_oxygens_on_Hf": 0.52}, "Ba": {"effective_coordination_number": 3.97, "oxygen_bond_angstrom": 2.687, "share_of_its_oxygens_on_Si": 0.67, "share_of_its_oxygens_on_Hf": 0.56}}, "Si_O_Si_bridges": 39, "oxygens_on_one_Si": 18, "O_O_bonds": 0}, "structure_from_the_learned_potentials": {"cell_angstrom": [10.5, 10.5, 29.0], "elements": "O O Si O O O O O O O Si O O O Si Si O O Si Si O O Si Si O O Si O Si Si O Si Si Si Si Si O Si Si O Si O Si O O O O O Si O O O O O O Si O O O O O O O Si O O Si O O O O O O Hf Hf Hf O O O Hf O O O O O Hf O O O Hf Hf Hf O O O Hf O O O O O Hf O O O O O O O Hf O O O O Hf O Hf O O Hf Hf O O O Hf O O O O O Hf O Hf Hf Hf Hf O Hf O O O Hf O Hf O Ba O O O O Al O O O Al Ba Al O Al Al O O Al", "tags": "1010001011010010111101101000001110001111111110101111000010000010000101112211222121112211111212222121121221212212111112122111222222211112111222211111111111111111111", "positions_angstrom": [[8.444, 8.619, 10.151], [10.096, 2.97, 6.182], [3.563, 7.849, 11.272], [10.276, 7.886, 8.305], [8.275, 9.634, 7.662], [0.673, 5.413, 7.424], [8.468, 4.658, 10.539], [6.567, 9.819, 5.517], [2.78, 6.408, 11.536], [1.13, 0.905, 12.256], [7.968, 6.648, 6.531], [6.084, 5.295, 11.153], [10.433, 0.871, 7.727], [6.603, 4.826, 8.523], [5.104, 9.063, 16.221], [10.237, 1.318, 6.172], [0.81, 5.547, 15.721], [1.699, 0.458, 15.744], [10.027, 1.22, 12.056], [1.918, 5.218, 10.77], [8.426, 7.992, 5.675], [3.332, 1.244, 10.91], [6.9, 4.337, 10.068], [3.906, 7.888, 8.081], [1.18, 6.245, 9.778], [9.047, 0.356, 5.548], [1.273, 0.52, 8.558], [5.052, 3.951, 6.702], [8.095, 9.594, 6.049], [8.754, 8.41, 8.614], [6.582, 2.812, 10.382], [6.272, 5.12, 12.746], [2.142, 0.112, 11.249], [2.573, 0.771, 6.018], [4.541, 2.48, 7.152], [5.128, 10.182, 6.182], [2.692, 9.197, 11.827], [1.867, 2.06, 15.539], [8.638, 8.877, 11.731], [7.202, 9.189, 12.403], [3.117, 2.494, 9.792], [5.785, 8.852, 14.786], [0.786, 4.567, 14.453], [2.975, 4.016, 10.37], [2.21, 4.742, 13.753], [2.347, 10.496, 7.453], [9.244, 1.758, 13.356], [4.578, 6.407, 7.932], [9.76, 3.738, 10.234], [0.564, 4.322, 11.085], [4.799, 7.805, 12.26], [9.7, 2.203, 10.81], [7.896, 7.128, 8.1], [5.435, 1.147, 6.864], [3.135, 2.264, 6.356], [9.962, 4.317, 7.144], [9.43, 10.271, 11.752], [4.354, 2.448, 8.759], [2.32, 7.533, 7.842], [6.473, 6.124, 6.174], [8.878, 5.3, 6.421], [1.109, 0.936, 5.337], [3.96, 8.222, 9.71], [0.96, 6.769, 8.318], [9.624, 3.639, 8.591], [4.681, 8.892, 7.067], [5.628, 5.337, 7.325], [1.75, 2.031, 9.059], [3.78, 10.468, 5.258], [9.423, 7.692, 12.499], [0.623, 2.957, 14.877], [1.298, 10.154, 9.905], [5.741, 5.726, 21.731], [6.996, 2.224, 23.313], [5.711, 2.189, 19.6], [2.758, 0.275, 17.634], [8.464, 5.728, 21.918], [5.741, 2.225, 21.73], [5.704, 0.475, 23.687], [3.368, 4.084, 18.187], [5.702, 7.481, 23.687], [3.853, 9.43, 18.634], [1.747, 3.81, 19.515], [10.001, 6.382, 17.968], [0.449, 3.977, 23.679], [9.58, 7.476, 22.206], [9.821, 4.884, 13.715], [2.158, 5.749, 18.022], [9.749, 4.067, 19.866], [5.29, 2.163, 16.283], [0.549, 9.135, 19.503], [6.998, 9.223, 23.313], [7.028, 0.466, 19.262], [3.216, 2.227, 21.927], [5.744, 9.221, 21.729], [9.578, 3.976, 22.205], [0.45, 0.476, 23.68], [7.662, 5.805, 18.315], [8.466, 9.225, 21.919], [4.46, 3.92, 19.969], [9.15, 7.081, 15.256], [4.328, 7.479, 22.217], [9.821, 7.421, 20.128], [8.145, 7.474, 23.736], [2.89, 3.976, 23.739], [4.228, 2.028, 18.13], [5.702, 3.979, 23.688], [2.03, 2.53, 17.109], [8.143, 3.976, 23.731], [1.74, 9.225, 23.312], [1.821, 7.513, 19.794], [0.448, 7.476, 23.68], [9.214, 9.17, 18.368], [9.37, 1.955, 18.254], [8.254, 3.83, 18.342], [4.592, 7.456, 20.051], [0.471, 2.252, 19.594], [0.492, 5.72, 21.723], [7.087, 7.71, 19.736], [1.742, 5.724, 23.311], [6.997, 5.726, 23.312], [4.658, 5.788, 18.169], [1.543, 9.025, 17.702], [6.984, 3.89, 19.878], [9.579, 0.477, 22.207], [3.213, 9.229, 21.927], [2.889, 0.477, 23.742], [3.214, 5.728, 21.925], [0.488, 2.224, 21.725], [8.145, 0.475, 23.734], [4.33, 0.477, 22.218], [9.819, 0.412, 20.156], [0.737, 5.763, 19.522], [3.336, 7.445, 18.332], [5.712, 9.307, 19.521], [4.33, 3.979, 22.216], [4.312, 3.979, 16.189], [8.471, 3.16, 14.518], [6.661, 2.671, 17.669], [0.49, 9.222, 21.725], [8.462, 2.225, 21.918], [1.742, 2.226, 23.311], [2.888, 7.476, 23.74], [6.046, 5.854, 19.623], [6.803, 2.152, 14.964], [1.294, 8.38, 15.156], [3.251, 2.345, 14.666], [4.717, 0.536, 20.231], [4.585, 0.191, 16.287], [6.071, 8.828, 17.496], [8.684, 0.338, 18.794], [8.802, 4.254, 16.285], [7.025, 6.503, 13.363], [3.744, 8.124, 16.341], [6.13, 8.119, 13.282], [6.268, 1.337, 12.174], [3.68, 4.104, 14.488], [4.934, 4.691, 13.487], [9.689, 5.839, 16.34], [8.583, 7.405, 18.789], [1.626, 0.618, 19.258], [7.39, 4.004, 13.136], [8.868, 6.505, 13.647]]}, "structure_after_r2SCAN": {"cell_angstrom": [10.5, 10.5, 29.0], "elements": "O O Si O O O O O O O Si O O O Si Si O O Si Si O O Si Si O O Si O Si Si O Si Si Si Si Si O Si Si O Si O Si O O O O O Si O O O O O O Si O O O O O O O Si O O Si O O O O O O Hf Hf Hf O O O Hf O O O O O Hf O O O Hf Hf Hf O O O Hf O O O O O Hf O O O O O O O Hf O O O O Hf O Hf O O Hf Hf O O O Hf O O O O O Hf O Hf Hf Hf Hf O Hf O O O Hf O Hf O Ba O O O O Al O O O Al Ba Al O Al Al O O Al", "tags": "1010001011010010111101101000001110001111111110101111000010000010000101112211222121112211111212222121121221212212111112122111222222211112111222211111111111111111111", "positions_angstrom": [[8.397, 8.672, 10.126], [10.096, 2.97, 6.182], [3.539, 7.885, 11.245], [10.276, 7.886, 8.305], [8.275, 9.634, 7.662], [0.673, 5.413, 7.424], [8.464, 4.688, 10.525], [6.567, 9.819, 5.517], [2.791, 6.432, 11.481], [1.093, 0.928, 12.268], [7.968, 6.648, 6.531], [6.077, 5.375, 11.101], [10.433, 0.871, 7.727], [6.603, 4.826, 8.523], [4.95, 9.302, 16.116], [10.237, 1.318, 6.172], [0.675, 5.745, 15.613], [1.539, 0.691, 15.663], [9.99, 1.273, 12.058], [1.912, 5.223, 10.772], [8.426, 7.992, 5.675], [3.299, 1.253, 10.912], [6.892, 4.368, 10.07], [3.906, 7.888, 8.081], [1.152, 6.23, 9.774], [9.047, 0.356, 5.548], [1.273, 0.52, 8.558], [5.052, 3.951, 6.702], [8.095, 9.594, 6.049], [8.754, 8.41, 8.614], [6.554, 2.859, 10.417], [6.213, 5.203, 12.697], [2.102, 0.135, 11.254], [2.573, 0.771, 6.018], [4.541, 2.48, 7.152], [5.128, 10.182, 6.182], [2.65, 9.214, 11.816], [1.72, 2.281, 15.444], [8.601, 8.946, 11.696], [7.177, 9.247, 12.393], [3.11, 2.497, 9.787], [5.664, 9.037, 14.701], [0.66, 4.768, 14.347], [2.965, 4.016, 10.37], [2.082, 4.923, 13.636], [2.347, 10.496, 7.453], [9.183, 1.829, 13.338], [4.578, 6.407, 7.932], [9.752, 3.762, 10.231], [0.559, 4.325, 11.09], [4.779, 7.858, 12.221], [9.692, 2.229, 10.793], [7.896, 7.128, 8.1], [5.435, 1.147, 6.864], [3.135, 2.264, 6.356], [9.962, 4.317, 7.144], [9.392, 10.332, 11.739], [4.354, 2.448, 8.759], [2.32, 7.533, 7.842], [6.473, 6.124, 6.174], [8.878, 5.3, 6.421], [1.109, 0.936, 5.337], [3.949, 8.271, 9.691], [0.96, 6.769, 8.318], [9.624, 3.639, 8.591], [4.681, 8.892, 7.067], [5.628, 5.337, 7.325], [1.752, 2.035, 9.041], [3.78, 10.468, 5.258], [9.401, 7.759, 12.424], [0.47, 3.162, 14.777], [1.265, 10.17, 9.911], [5.547, 6.005, 21.605], [6.802, 2.503, 23.186], [5.525, 2.458, 19.487], [2.604, 0.531, 17.544], [8.27, 6.007, 21.792], [5.548, 2.504, 21.604], [5.51, 0.754, 23.561], [3.192, 4.353, 18.062], [5.508, 7.76, 23.561], [3.695, 9.695, 18.521], [1.561, 4.074, 19.377], [9.847, 6.648, 17.848], [0.255, 4.256, 23.553], [9.386, 7.755, 22.08], [9.703, 5.046, 13.612], [1.989, 6.021, 17.916], [9.569, 4.331, 19.751], [5.154, 2.402, 16.183], [0.364, 9.407, 19.391], [6.804, 9.502, 23.186], [6.852, 0.737, 19.135], [3.022, 2.506, 21.801], [5.55, 9.5, 21.603], [9.385, 4.255, 22.078], [0.256, 0.755, 23.554], [7.491, 6.074, 18.186], [8.272, 9.504, 21.793], [4.268, 4.181, 19.837], [9.018, 7.267, 15.155], [4.134, 7.758, 22.091], [9.632, 7.691, 19.997], [7.952, 7.754, 23.61], [2.697, 4.256, 23.613], [4.063, 2.27, 17.994], [5.509, 4.258, 23.562], [1.859, 2.794, 16.994], [7.949, 4.255, 23.605], [1.547, 9.504, 23.186], [1.638, 7.787, 19.689], [0.255, 7.755, 23.554], [9.038, 9.44, 18.233], [9.191, 2.219, 18.122], [8.071, 4.098, 18.25], [4.416, 7.726, 19.928], [0.294, 2.52, 19.474], [0.298, 5.999, 21.597], [6.923, 7.975, 19.626], [1.548, 6.003, 23.185], [6.804, 6.005, 23.186], [4.493, 6.053, 18.042], [1.379, 9.286, 17.611], [6.804, 4.173, 19.779], [9.385, 0.756, 22.08], [3.02, 9.508, 21.801], [2.696, 0.756, 23.616], [3.021, 6.007, 21.799], [0.295, 2.503, 21.599], [7.951, 0.754, 23.608], [4.136, 0.756, 22.092], [9.626, 0.683, 20.024], [0.564, 6.038, 19.414], [3.162, 7.71, 18.225], [5.548, 9.58, 19.408], [4.136, 4.258, 22.089], [4.167, 4.22, 16.075], [8.416, 3.275, 14.481], [6.482, 2.949, 17.583], [0.297, 9.501, 21.599], [8.268, 2.504, 21.792], [1.549, 2.505, 23.185], [2.694, 7.756, 23.614], [5.873, 6.132, 19.5], [6.744, 2.289, 14.947], [1.04, 8.626, 15.124], [3.103, 2.553, 14.581], [4.532, 0.814, 20.102], [4.456, 0.429, 16.151], [5.908, 9.066, 17.399], [8.505, 0.609, 18.655], [8.675, 4.464, 16.193], [6.945, 6.586, 13.331], [3.575, 8.39, 16.237], [6.073, 8.209, 13.264], [6.246, 1.364, 12.21], [3.55, 4.294, 14.38], [4.852, 4.791, 13.4], [9.554, 6.041, 16.246], [8.404, 7.674, 18.652], [1.453, 0.89, 19.148], [7.317, 4.077, 13.092], [8.773, 6.627, 13.571]]}, "run_times": ["melt and quench of 2 cells with the learned potential PET-MAD, 64 runs (163 atoms): 2,420 to 5,878 s each on 4 vCPUs (AMD EPYC, Intel Xeon).", "r²SCAN relaxation, 127 runs (163 atoms): 106 to 1,000 s each on 16 vCPUs (AMD EPYC, Intel Xeon).", "HSE06 single point, 4 runs (163 atoms): 404 to 1,352 s each on 16 vCPUs (AMD EPYC, Intel Xeon)."]}